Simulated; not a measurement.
{"material": "amorphous As₁₀Ge₉In₈Te₇₃", "nominal_atomic_percent": {"As": 10.0, "Ge": 9.0, "In": 8.0, "Te": 73.0}, "how_its_cells_were_made": "A learned potential (a NEP) cooled 6 melts of about 100 atoms (starting temperature 1200 K) at 0.7 K/ps, under 0.3 GPa, and another, PET-MAD, annealed them. VASP, in r²SCAN+rVV10 without spin, then relaxed each glass's atoms and volume at 0 K. The melts were cooled under a load, which was chosen to bring six trial glasses near their measured densities. So fast a quench leaves more disorder than a real glass has, and the composition may really crystallise or unmix.", "cell": "Number 1 of 6. One cell's values scatter about the glass's.", "atoms_in_the_cell": {"As": 10, "Ge": 9, "In": 8, "Te": 73}, "structure": {"method": "A learned potential's quench, last relaxed in r²SCAN+rVV10 by our DFT code.", "cubic_cell_side_angstrom": 15.224, "positions_angstrom": {"As": [[3.08, 7.15, 1.16], [5.83, 2.18, 12.96], [10.39, 8.14, 10.48], [8.8, 10.82, 3.5], [11.26, 8.4, 3.11], [5.77, 3.22, 6.24], [0.05, 0.21, 5.62], [5.79, 10.04, 8.93], [9.76, 9.99, 7.25], [14.01, 12.86, 11.17]], "Ge": [[14.61, 9.57, 3.63], [10.97, 5.79, 9.81], [13.66, 11.03, 0.78], [6.14, 12.86, 13.63], [7.97, 7.71, 10.99], [3.8, 2.95, 10.01], [5.3, 10.53, 1.98], [13.47, 13.7, 8.87], [12.37, 3.97, 6.32]], "In": [[9.21, 1.77, 6.18], [4.69, 6.79, 8.48], [0.88, 10.85, 7.66], [0.79, 4.15, 1.2], [1.96, 4.96, 12.95], [7.08, 0.91, 3.46], [11.24, 2.22, 2.57], [13.65, 2.8, 13.53]], "Te": [[0.68, 14.74, 11.29], [1.65, 5.98, 3.07], [6.32, 11.35, 4.22], [13.51, 8.26, 8.86], [7.57, 13.41, 11.54], [3.85, 14.57, 4.91], [3.28, 13.75, 0.23], [10.87, 13.96, 8.69], [1.37, 3.57, 10.62], [11.63, 14.62, 15.19], [7.83, 6.0, 13.06], [0.13, 12.1, 14.36], [3.57, 7.24, 12.71], [2.04, 0.19, 7.32], [10.43, 11.7, 5.36], [11.08, 11.25, 9.3], [14.87, 4.17, 7.05], [4.26, 0.48, 10.45], [6.31, 5.51, 5.06], [13.59, 5.62, 9.92], [14.02, 12.41, 6.7], [8.74, 3.25, 3.78], [12.55, 2.59, 10.92], [7.85, 14.6, 5.74], [1.91, 9.52, 4.32], [12.99, 8.12, 5.11], [14.62, 5.39, 14.2], [12.81, 4.44, 3.6], [4.38, 1.62, 3.35], [4.8, 5.21, 0.48], [14.91, 0.79, 9.0], [2.78, 11.32, 2.05], [14.98, 8.97, 11.66], [8.43, 14.54, 1.63], [11.53, 8.01, 12.82], [7.55, 2.73, 8.32], [14.3, 8.55, 1.26], [0.92, 11.22, 10.48], [5.65, 4.25, 11.31], [6.6, 9.9, 11.42], [8.91, 8.35, 4.35], [0.25, 0.87, 14.34], [10.97, 5.96, 2.15], [10.21, 4.0, 11.59], [11.05, 11.58, 12.75], [1.37, 13.87, 3.88], [5.35, 7.91, 2.24], [11.58, 14.33, 12.32], [11.12, 11.52, 0.29], [10.37, 5.45, 7.23], [3.05, 3.16, 14.89], [5.98, 15.02, 15.13], [11.0, 14.71, 3.09], [11.19, 2.25, 14.91], [4.33, 7.33, 5.78], [4.51, 12.36, 9.09], [3.64, 12.73, 12.91], [7.61, 11.43, 7.62], [3.4, 11.43, 6.67], [1.41, 9.64, 13.84], [14.89, 1.68, 1.77], [11.9, 1.43, 6.64], [13.72, 12.03, 3.18], [8.08, 0.68, 12.71], [6.8, 10.76, 15.05], [0.48, 2.72, 4.75], [0.53, 8.11, 7.17], [7.5, 6.96, 8.54], [9.28, 7.9, 14.46], [6.24, 0.2, 8.2], [2.67, 7.72, 10.13], [7.39, 3.21, 14.77], [3.7, 4.08, 7.62]]}}, "density": {"method": "The volume that VASP's r²SCAN+rVV10 gave after the learned potential's quench.", "known_error": "It was about 4% under the measured density in 32 chalcogenide glasses and films.", "g_per_cm3": 5.48}, "thermal_conductivity": {"method": "Calculated by the harmonic theory of Allen and Feldman, in r²SCAN+rVV10 without spin, by our plane-wave PAW DFT code. That relaxed the cell's atoms again at its volume, to 0.003 eV/Å, and found its force constants by perturbation theory, at 300 eV and Γ. They were interpolated to 4×4×4 wavevectors, with the long-ranged forces of the Born charges. A mode's diffusivity sums its couplings to the others by the heat flux, and we gave that sum's delta function a Gaussian's standard deviation of 0.27 meV, which is four spacings of the lower half of the modes. The modes have Bose–Einstein statistics, and the structure is frozen at every temperature. Anharmonicity, the long free paths of sound waves, any electrons' heat and a film's interfaces are left out.", "known_error": "It usually reads low, and it failed its check on changes. For about 35 chalcogenide glasses and films at room temperature, it gave a median of about 0.75 of the measured value, and 0.6 to 1.15 for eight in ten. Most bulk selenides read about 0.7, as did Ge₂Sb₂Te₅, the best-measured film, while one laboratory's films and two Te-rich glasses mostly read high. It followed the changes among bulk Ge–Ga–Se glasses, but among like tellurides it did worse than assuming none. Other temperatures are unchecked, and many such glasses soften or crystallise below 600 K.", "at_300_k_w_per_m_k": 0.125, "along_x_y_and_z_at_300_k_w_per_m_k": [0.124, 0.119, 0.132], "by_temperature_w_per_m_k": {"100 K": 0.119, "150 K": 0.123, "200 K": 0.124, "250 K": 0.125, "300 K": 0.125, "400 K": 0.125, "500 K": 0.125, "600 K": 0.126}}, "dielectric_response": {"method": "Perturbation theory in r²SCAN+rVV10 by our DFT code, on one shifted k-point, with the ions' part from the harmonic modes at Γ. One soft mode can dominate that part in a cell.", "known_error": "These weren't checked against measurements, and defect levels in a quenched cell's gap can inflate them. In 99 chalcogenide cells the electronic constant was a median 6% above that of a method in VASP, and the static one 9%. In this cell, the program warned that the k-points may be too few for this response.", "electronic_dielectric_constant": 15.4, "static_dielectric_constant": 43.0, "mean_born_charges_e": {"As": 1.28, "Ge": 2.23, "In": 2.67, "Te": -0.74}}, "run_times": ["r²SCAN+rVV10 relaxation, perturbation theory with a field and Allen–Feldman sums in our DFT code (100 atoms): 3,159 s on 16 vCPUs (AMD EPYC)."]}